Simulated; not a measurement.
{"formula": "TlSbO3", "space_group": "R-3", "property": "shifts of the vibrations at Γ with pressure", "method": {"name": "harmonic modes at Γ, from force constants by displacements in r²SCAN+rVV10, in cells with 2% less and more volume, with the shape and atoms relaxed", "program": "The DFT code, with our own scripts for the modes and their slopes", "known_error": "In our tests on 14 insulators without moments, half of 62 measured slopes, all under 10 cm⁻¹ per GPa, were met within 0.4, and nine in ten within 1.1."}, "notes": ["A Grüneisen parameter is −d ln ν/d ln V, and a slope is that times the frequency over the bulk modulus, both at zero pressure and 0 K.", "In our tests, two codes' Grüneisen parameters differed by up to 0.15 for lines above 170 cm⁻¹, and mostly by up to 0.4 for those from 90 to 150, and none under 90 was compared. For a line near 90 cm⁻¹ that pressure softens fast, they were −5.9 and −4.4.", "Polar modes are taken at their transverse frequencies.", "The vibrations are calculated without spin–orbit coupling, which can shift them with such heavy atoms.", "The remaining notes are on the crystal's structure and ground state.", "The gap in r²SCAN+rVV10 is typically 20 to 30% too narrow, by our tests."], "structure": {"cell": {"a": 5.322, "c": 21.064}, "sites": [["Tl", "6c", 0, 0, 0.1248], ["Sb", "6c", 0, 0, 0.3335], ["O", "18f", -0.0001, 0.381, 0.0526]], "relaxed_in": "r²SCAN+rVV10", "starting_structure": "a calculated one from the Materials Project"}, "values": {"highest_mode_slope_cm-1_per_GPa": 3.8, "highest_mode_gruneisen_parameter": 0.15, "least_gruneisen_parameter_of_modes_from_50_cm-1": -0.31, "modes": [{"frequency_cm-1": 61, "symmetry": "Eg", "allowed_in": "Raman", "gruneisen_parameter": 2.4, "slope_cm-1_per_GPa": 5.6, "kinetic_energy_and_motion": "Tl 100%"}, {"frequency_cm-1": 73, "symmetry": "Eu", "allowed_in": "infrared", "gruneisen_parameter": 0.4, "slope_cm-1_per_GPa": 1.1, "kinetic_energy_and_motion": "Tl 45%, Sb 39%, O 15%"}, {"frequency_cm-1": 82, "symmetry": "Ag", "allowed_in": "Raman", "gruneisen_parameter": -0.3, "slope_cm-1_per_GPa": -0.9, "kinetic_energy_and_motion": "Tl 100%"}, {"frequency_cm-1": 89, "symmetry": "Au", "allowed_in": "infrared", "gruneisen_parameter": 0.2, "slope_cm-1_per_GPa": 0.6, "kinetic_energy_and_motion": "Tl 44%, Sb 33%, O 23%"}, {"frequency_cm-1": 148, "symmetry": "Ag", "allowed_in": "Raman", "gruneisen_parameter": 0.0, "slope_cm-1_per_GPa": -0.1, "kinetic_energy_and_motion": "Sb 95%"}, {"frequency_cm-1": 195, "symmetry": "Eg", "allowed_in": "Raman", "gruneisen_parameter": -0.02, "slope_cm-1_per_GPa": -0.1, "kinetic_energy_and_motion": "O 97%"}, {"frequency_cm-1": 258, "symmetry": "Au", "allowed_in": "infrared", "gruneisen_parameter": 0.09, "slope_cm-1_per_GPa": 0.9, "kinetic_energy_and_motion": "O 92%"}, {"frequency_cm-1": 269, "symmetry": "Ag", "allowed_in": "Raman", "gruneisen_parameter": -0.31, "slope_cm-1_per_GPa": -3.2, "kinetic_energy_and_motion": "O 100%"}, {"frequency_cm-1": 299, "symmetry": "Eu", "allowed_in": "infrared", "gruneisen_parameter": 0.01, "slope_cm-1_per_GPa": 0.2, "kinetic_energy_and_motion": "O 87%"}, {"frequency_cm-1": 310, "symmetry": "Eg", "allowed_in": "Raman", "gruneisen_parameter": 0.07, "slope_cm-1_per_GPa": 0.8, "kinetic_energy_and_motion": "Sb 93%"}, {"frequency_cm-1": 496, "symmetry": "Eu", "allowed_in": "infrared", "gruneisen_parameter": 0.18, "slope_cm-1_per_GPa": 3.4, "kinetic_energy_and_motion": "O 92%; stretches Sb–O"}, {"frequency_cm-1": 500, "symmetry": "Eg", "allowed_in": "Raman", "gruneisen_parameter": 0.15, "slope_cm-1_per_GPa": 3.0, "kinetic_energy_and_motion": "O 100%; stretches Sb–O"}, {"frequency_cm-1": 544, "symmetry": "Eu", "allowed_in": "infrared", "gruneisen_parameter": 0.2, "slope_cm-1_per_GPa": 4.2, "kinetic_energy_and_motion": "O 93%; stretches Sb–O"}, {"frequency_cm-1": 562, "symmetry": "Au", "allowed_in": "infrared", "gruneisen_parameter": -0.16, "slope_cm-1_per_GPa": -3.6, "kinetic_energy_and_motion": "O 72%, Sb 28%; stretches Sb–O"}, {"frequency_cm-1": 602, "symmetry": "Ag", "allowed_in": "Raman", "gruneisen_parameter": 0.18, "slope_cm-1_per_GPa": 4.3, "kinetic_energy_and_motion": "O 95%; stretches Sb–O"}, {"frequency_cm-1": 646, "symmetry": "Eg", "allowed_in": "Raman", "gruneisen_parameter": 0.14, "slope_cm-1_per_GPa": 3.4, "kinetic_energy_and_motion": "O 96%; stretches Sb–O"}, {"frequency_cm-1": 648, "symmetry": "Ag", "allowed_in": "Raman", "gruneisen_parameter": 0.16, "slope_cm-1_per_GPa": 4.0, "kinetic_energy_and_motion": "O 100%; stretches Sb–O"}, {"frequency_cm-1": 658, "symmetry": "Au", "allowed_in": "infrared", "gruneisen_parameter": 0.15, "slope_cm-1_per_GPa": 3.8, "kinetic_energy_and_motion": "O 100%; stretches Sb–O"}], "bulk_modulus_GPa": 26, "percent_change_of_axes_for_1_percent_of_volume": {"a": 0.03, "c": 0.93}}, "ground_state": {"method": "r²SCAN+rVV10", "program": "dft", "energy_above_hull_meV_per_atom": 0, "magnetic_order": "none"}, "notes_on_the_results": {"notes": ["A separate calculation of its harmonic spectrum, by frozen waves, found no imaginary mode at its own wavevectors."]}, "run_times": {"this_property": ["r²SCAN+rVV10 relaxation in a fixed cell, 5 runs (10 atoms, 245 k-points): from 6 s (1 step) to 13 s (5 steps) on 16 vCPUs (AMD EPYC), summing to 51 s.", "r²SCAN+rVV10 finite-difference Γ-point phonons with their ground state, 3 runs (10 atoms, 81 k-points): 37 to 57 s each on 16 vCPUs (Intel Xeon), summing to 2.5 min.", "Together these used 53 vCPU-minutes."]}}